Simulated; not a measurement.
{"formula": "RhAu4Zn5", "space_group": "P4/mmm", "property": "Bader charges", "method": {"name": "r²SCAN, with Bader's analysis of the density", "program": "our DFT code", "known_error": "In our tests on over 100 crystals, our DFT code's and VASP's mean charges of an element differed by 0.01 e in the median, and by about 0.3 e at most, in perchlorates, where our DFT code's match a calculation with all the electrons."}, "notes": ["Sites are numbered by element in the order of the structure's list, and are given only where an element's atoms differ by 0.05 e or more.", "A Bader charge is not an oxidation state: in a salt it's usually smaller, and in an alloy it also counts how the atoms share the space.", "Our own script averages the atoms' charges, and gives any maximum of the density on a bond between two like atoms of a non-metal or metalloid to those atoms.", "Electrons between the atoms, as in an electride, count as an atom's unless the density has a maximum there.", "The values leave out spin–orbit coupling."], "structure": {"cell": {"a": 3.062, "c": 16.144}, "sites": [["Rh", "1a", 0, 0, 0], ["Au", "2g", 0, 0, 0.1905], ["Au", "2g", 0, 0, 0.3975], ["Zn", "1d", 0.5, 0.5, 0.5], ["Zn", "2h", 0.5, 0.5, 0.0875], ["Zn", "2h", 0.5, 0.5, 0.2939]], "relaxed_in": "r²SCAN", "starting_structure": "a calculated one from the Alexandria database"}, "values": {"mean_charges_e": {"Rh": -0.53, "Au": -0.6, "Zn": 0.59}, "charges_of_unlike_sites_e": {"Zn1": 0.62, "Zn2": 0.54, "Zn3": 0.62}, "mean_basin_volumes_Å3": {"Rh": 16.6, "Au": 19.8, "Zn": 11.1}}, "ground_state": {"method": "r²SCAN", "program": "our DFT code", "energy_above_hull_meV_per_atom": 21, "magnetic_order": "none"}, "run_times": {"this_property": ["Our DFT code, r²SCAN single point with Bader charges (10 atoms, 576 k-points): 30 s on 4 vCPUs (AMD EPYC)."]}}